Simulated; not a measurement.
{"formula": "Ba3Al2Ge2", "space_group": "Immm", "property": "plasma frequency and Fermi velocity", "method": {"name": "r²SCAN", "program": "The DFT code and BoltzTraP2 26.3.1", "known_error": "In our tests on 28 metals, its plasma frequencies missed the measured ones by 13% in the median and were mostly too high, most of all in the magnets Fe and FeSn, at 1.7 and 2.6 times the measured."}, "notes": ["BoltzTraP2 interpolated the bands from 484 irreducible k-points. The sums over the Fermi surface are at 300 K, without spin–orbit coupling. The plasma frequency is Drude's, unscreened. All electrons are taken to have one mean free path λ, which isn't calculated. Correlations that make electrons heavier are left out."], "structure": {"cell": {"a": 4.349, "b": 5.166, "c": 20.011}, "sites": [["Ba", "2a", 0, 0, 0], ["Ba", "4j", 0.5, 0, 0.1839], ["Al", "4i", 0, 0, 0.4353], ["Ge", "4j", 0.5, 0, 0.3651]], "relaxed_in": "r²SCAN", "starting_structure": "a calculated one from the Materials Project"}, "values": {"plasma_frequency_eV": 2.05, "rms_fermi_velocity_1e5_m_per_s": 3.65, "resistivity_times_mean_free_path_1e-16_ohm_m2": 45.0, "lowest_plasma_frequency_eV": 0.6, "highest_plasma_frequency_eV": 2.88, "resistivity_times_mean_free_path_along_best_axis_1e-16_ohm_m2": 24.1, "resistivity_times_mean_free_path_along_worst_axis_1e-16_ohm_m2": 452}, "ground_state": {"method": "r²SCAN", "program": "dft", "energy_above_hull_meV_per_atom": 0, "magnetic_order": "none"}, "notes_on_the_results": {"notes": ["The plasma frequency is 2.88 eV along a, 2.00 along b and 0.60 along c, with a root mean square of 2.05.", "The resistivity times λ is 24.1 × 10⁻¹⁶ Ω m² along a, 43.8 along b and 452 along c, with a harmonic mean of 45.0."]}, "run_times": {"this_property": ["r²SCAN single point with band energies (7 atoms, 200 k-points, bands at 73 k-points): 20 s on 4 vCPUs (Intel Xeon).", "r²SCAN single point with band energies, 4 runs (7 atoms, 200 k-points): from 8 s (bands at 484 k-points) to 17 s (bands at 320 k-points) on 16 vCPUs, summing to 46 s.", "BoltzTraP2, band interpolation and Boltzmann transport, 3 runs (7 atoms, 3 bands): from 2 s (73 irreducible k-points) to 3 s (484 irreducible k-points) on 4 vCPUs (Intel Xeon), summing to 7 s.", "Together these used 14 vCPU-minutes."]}}